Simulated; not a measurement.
{"step": "TiI2* → TiI* + I*", "face": "C54-TiSi₂(131)", "about": "Part of a network of reactions for the thermal atomic layer deposition of TiSi2 on itself. The slab was cut from the crystal at rev-vdW-DF2's lattice (a = 4.805, b = 8.267, c = 8.541 Å), and is 7.5 Å thick, with its lowest 50% of atoms held and Si and Ti outermost. In rev-vdW-DF2 its surface energy is 10% above that of the lowest face that was tried, (111), at chemical potentials midway between those of the film's equilibria with its two neighbouring solids. In rev-vdW-DF2's tests of this slab with Cl, CO and an adatom, a finer k-mesh than the energies' moved an energy of adsorption by up to 0.01 eV (0.8%), a wider cell (where the site was the same) by 0.008 eV (0.5%), and more held layers by 0.01 eV (0.7%), where the percentages are of those energies' mean size. By rev-vdW-DF2's static energies this ending would take up more Si even at the film's Si-poor limit, so a lone fragment here binds to a face that would probably be partly covered. The film is taken to be this form of the crystal, though it may grow in another, or be amorphous.", "method": "Plane-wave PAW DFT in our DFT code. rev-vdW-DF2 made the structures and vibrations, from starts that learned potentials proposed, and r²SCAN+rVV10, optB88-vdW and RPBE are single points on those structures. optB88-vdW is close kin to rev-vdW-DF2, so their agreement shows little, and RPBE has no dispersion, so it binds large fragments too weakly. A star marks what is adsorbed. Each fragment is alone in its cell on a clean face, where a film that grows is crowded and rough. Energies are electronic, with no zero-point energy unless they say so. The slab is Ti24Si48, with its lowest 36 atoms held, in a cell of 1.11 nm² by 25 Å, with a dipole correction. Its k-mesh is 2×2 shifted for structures and 3×3 shifted for energies, which are extrapolated from a Gaussian smearing of 0.2 eV. Each energy had a search for lower electronic states. rev-vdW-DF2's also tested for a magnet, and the other methods have spin only where it found one. Wavenumbers are with the slab held still, so by the reduced mass the stretch of a bond to one of its atoms is too low, by up to about half where that atom is much the lighter. Reactants and products are each at their lowest found, and apart, from runs that aren't among those timed here. Atoms count as bonded within 1.22 times the sum of their covalent radii plus 0.1 Å, and hollows of different stacking aren't told apart.", "search": "The learned potential PET-MAD began 18 scans and 40 guesses with the bonds half made, and refined the lowest, which it also tried at 24 other places. Another learned potential climbed from 32 copies of the lowest tops. DFT tried 2 of the lowest paths, and a lower one may exist. Moves between sites and conformers are taken to be faster than the step. One calculator jumped between all these structures, which is the likely cause of any warning on its trajectory's energy.", "known_errors": ["Against 15 barriers of small molecules on Ru, Rh, Ir and NiAl, derived from measurements (three are those of functionals that match molecular beams, one of them RPBE), the mean absolute error was 0.41 eV (46% of the mean size) in rev-vdW-DF2, 0.50 (55%) in r²SCAN+rVV10, 0.35 (39%) in optB88-vdW and 0.16 (18%) in RPBE. On average rev-vdW-DF2 put the 7 from the gas 0.56 eV (77%) too low, the 5 splittings on the surface 0.29 eV (31%) too low and the 3 recombinations 0.28 eV (22%) too high. In rev-vdW-DF2, 29 differences between them of over 0.2 eV (0.87 on average) were 58% off, and 86% had the right sign. So rev-vdW-DF2 missed our pass mark (0.2 eV and 25%, with differences under 50% off and 85% right in sign). RPBE met it. Trends between faces are barely tested. No measured case had a halogen, a precursor or a large ligand, or was on Mo or a silicide.", "In all 26 whole reactions that were checked against tabulated enthalpies (of metal halides, carbonyls and RuO₄), all four methods put the way from the gaseous precursor to the film too far uphill, by a mean 1.6 to 1.9 eV a molecule (47% to 57% of the mean size). Their spread doesn't show this error, and how it's shared among the steps is unknown.", "A random 162 steps were searched again on PET-MAD alone, about three times as hard and from another seed. In rev-vdW-DF2 its top was over 0.1 eV lower (about 14% of a typical barrier) in 24, and that much higher in 11. Only 10 of the lower ones were converged saddles that lead to the products, and those were at most 0.5 eV lower.", "As a test of the program alone, VASP made r²SCAN+rVV10 single points on the same structures for 1099 steps of smaller fragments without spin. Its barriers differed from our DFT code's by a mean 0.004 eV (0.6% of their mean size), and by at most 0.03."], "outcome": "The top is a saddle that was converged on DFT's forces, with a negative curvature along its mode. DFT relaxations from its two sides gave the structures before and after it. Those could stop at 0.05 eV/Å, so either may be a shelf and no true minimum.", "top_above_the_reactants_eV": {"rev-vdW-DF2": 0.76, "r²SCAN+rVV10": 0.82, "optB88-vdW": 0.77, "RPBE": 0.76, "range": "0.06 eV, 8% of their mean size (0.06 eV without RPBE)"}, "reaction_energy_eV": {"rev-vdW-DF2": 0.66, "r²SCAN+rVV10": 0.69, "optB88-vdW": 0.64, "RPBE": 0.63, "range": "0.06 eV, 9% of their mean size (0.05 eV without RPBE)", "signs": "agree"}, "rates": {"about": "By transition-state theory, at kT/h over the highest in free energy of the top and the two sides, with no tunnelling, diffusion or count of equivalent paths. Where two fragments meet, a constant is per site, and is to be multiplied by both coverages. The adsorbate's atoms vibrate harmonically on a rigid slab, with imaginary modes and those under 50 cm⁻¹ raised to that, which understates the entropy of what is loosely bound.", "°C": [200, 300, 400], "forward": {"rev-vdW-DF2_zero_point_change_to_the_top_eV": -0.01, "rev-vdW-DF2_prefactor_over_the_top_at_300_°C_per_s": "2.6e+12", "log10_rate_constant_per_s": {"rev-vdW-DF2": [4.4, 5.8, 6.8], "r²SCAN+rVV10": [3.7, 5.2, 6.3], "optB88-vdW": [4.3, 5.8, 6.8], "RPBE": [4.4, 5.8, 6.8], "range": [0.7, 0.6, 0.5], "range_without_RPBE": [0.7, 0.6, 0.5]}}, "backward": {"rev-vdW-DF2_zero_point_change_to_the_top_eV": -0.01, "rev-vdW-DF2_prefactor_over_the_top_at_300_°C_per_s": "1.9e+12", "log10_rate_constant_per_s": {"rev-vdW-DF2": [11.2, 11.4, 11.5], "r²SCAN+rVV10": [10.9, 11.1, 11.3], "optB88-vdW": [11.0, 11.2, 11.4], "RPBE": [10.9, 11.2, 11.3], "range": [0.3, 0.3, 0.2], "range_without_RPBE": [0.3, 0.3, 0.2]}}}, "in_rev-vdW-DF2": {"apart": {"TiI2*": "Ti to 3 Si and 2 Ti; I to 1 Ti (×2)", "TiI*": "Ti to 4 Si and 1 Ti; I to 1 Ti", "I*": "I to 1 Ti"}, "along_the_path": {"before": {"eV_against_the_top_on_the_structures_mesh": -0.29, "parting_Ti1–I3_Å": 2.86, "bonded": "Ti to 4 Si and 2 Ti; I to 1 Ti; I to 2 Ti"}, "top": {"eV_against_the_top_on_the_structures_mesh": 0.0, "parting_Ti1–I3_Å": 4.04, "bonded": "Ti to 4 Si and 2 Ti; I to 1 Ti (×2)"}, "after": {"eV_against_the_top_on_the_structures_mesh": -0.11, "parting_Ti1–I3_Å": 5.11, "bonded": "Ti to 4 Si and 2 Ti; I to 1 Ti (×2)"}}, "at_the_top": {"bonds_to_the_slab_Å": {"Ti1–Si(s)": [2.33, 2.68, 2.72, 2.75], "Ti1–Ti(s)": [2.86, 3.26], "I2–Ti(s)": [2.82], "I3–Ti(s)": [2.69]}, "own_bonds_Å": {"Ti1–I2": 2.78}, "bader_charge_e": 0.03, "bader_charges_e": {"Ti1": 1.12, "I2": -0.57, "I3": -0.52}, "work_function_eV": {"clean": 4.38, "with_it": 4.67}, "d_band_centre_of_the_bonded_atoms_when_clean_eV": 1.04, "largest_move_of_a_slab_atom_Å": 0.46, "wavenumbers_cm-1": "26i 30 32 59 95 112 122 190 278", "structure_Å": "Ti1 0.00 0.00 1.25; I2 1.20 -2.01 2.76; I3 -2.89 2.52 2.52; Ti(s) -2.08 0.65 -0.59; Si(s) 0.47 -0.65 -0.94; Si(s) 2.01 1.37 0.03; Si(s) -1.61 -1.80 0.09; Ti(s) 1.01 -2.87 0.08; Si(s) -0.40 2.42 0.00; Ti(s) -3.02 3.62 0.06"}}, "run_times": ["a search for a fragment's poses with the learned potential PET-MAD (75 atoms): 412 s on 16 vCPUs (AMD EPYC).", "a search for a step's saddles with the learned potential PET-MAD (75 atoms): 586 s on 16 vCPUs (AMD EPYC).", "rev-vdW-DF2 search for a saddle and its ends in our DFT code, with the learned potential PET-MAD choosing the steps, 2 runs (75 atoms): 263 to 428 s each on 16 vCPUs (AMD EPYC).", "rev-vdW-DF2 relaxation of a slab in our DFT code (72 atoms): 31 s on 16 vCPUs (AMD EPYC).", "rev-vdW-DF2 single point on a slab in our DFT code, with a search for lower electronic states, 3 runs (72 to 75 atoms): 14 to 344 s each on 16 vCPUs (AMD EPYC).", "r²SCAN+rVV10 single point on a slab in our DFT code, with a search for lower electronic states, 2 runs (72 to 75 atoms): 86 to 104 s each on 16 vCPUs (AMD EPYC).", "optB88-vdW single point on a slab in our DFT code, with a search for lower electronic states, 2 runs (72 to 75 atoms): 31 to 134 s each on 16 vCPUs (AMD EPYC, Intel Xeon).", "RPBE single point on a slab in our DFT code, with a search for lower electronic states, 2 runs (72 to 75 atoms): 40 to 63 s each on 16 vCPUs (Intel Xeon).", "searches for saddles and their ends with a learned potential, and not DFT (75 atoms): 18 s on one shared H100.", "rev-vdW-DF2 force constants of an adsorbate by finite differences in our DFT code (75 atoms): 383 s on 16 vCPUs (Intel Xeon)."]}